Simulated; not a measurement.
{"formula": "Ca2Pt3CuSi4", "space_group": "P-4m2", "property": "electron–phonon coupling and superconductivity", "method": {"name": "Harmonic phonons and their coupling to the electrons by linear response in PBEsol, with spin–orbit coupling, and then the isotropic Eliashberg equations, with an assumed μ* of 0.13, the conventional value (arXiv:cond-mat/9604124), which we take at the phonons' root mean square energy", "program": "dft", "known_error": "In our tests on 11 heavy superconductors it gave 0.4 to 3.4 times the measured transition temperatures, and typically 0.8 times."}, "notes": ["The mesh of phonons stands for a supercell 12 Å wide. The electrons' smearing of 0.4 eV, with which the phonons were calculated, can hide a weak charge-density wave. For the sums over the Fermi surface, the phonons and their coupling were interpolated onto a much denser mesh.", "Our own script gets the gap at 0 K, which is Δ and not 2Δ, from the isotropic transition by Mitrović's fit, the coherence length from that gap, and the penetration depth from λ and the plasma energy, as means over directions for a crystal without defects.", "It's in PBEsol since we don't run r²SCAN's linear response with spin–orbit coupling."], "caution": "Some of these results are doubtful; see the notes after them.", "values": {"electron_phonon_coupling_lambda": 0.52, "lambda_by_the_element_that_moves": {"Ca": 0.04, "Pt": 0.29, "Cu": 0.05, "Si": 0.13}, "three_lowest_branches_share_of_lambda_percent": 37, "most_strongly_coupled_share_of_the_zone_that_gives_half_of_lambda_percent": 46, "superconducting_temperature_K": 0.99, "superconducting_temperature_at_other_mu_star_K": {"0.10": 1.6, "0.16": 0.54}, "superconducting_temperature_anisotropic_K": 1.0, "superconducting_temperature_by_mcmillans_formula_K": 1.2, "superconducting_temperature_by_allen_and_dynes_formula_K": 1.3, "superconducting_gap_meV": 0.15, "gap_spread_percent": 45, "london_penetration_depth_nm": 54, "coherence_length_nm": 540, "sommerfeld_coefficient_with_phonon_enhancement_mJ_per_K2_per_mol_of_formula_units": 14, "states_of_both_spins_at_fermi_level_per_eV_per_atom": 0.38, "plasma_energy_eV": 4.5, "root_mean_square_fermi_speed_1e6_m_per_s": 0.59, "coupling_weighted_logarithmic_mean_phonon_energy_meV": 12, "coupling_weighted_root_mean_square_phonon_energy_meV": 20, "lambda_times_mean_square_phonon_energy_meV2": 200, "phonon_energy_below_which_half_of_lambda_lies_meV": 10, "highest_phonon_energy_meV": 45}, "structure": {"cell": {"a": 4.16, "c": 9.9}, "sites": [["Ca", "2g", 0, 0.5, 0.2491], ["Pt", "1a", 0, 0, 0], ["Pt", "2g", 0, 0.5, 0.6268], ["Cu", "1b", 0.5, 0.5, 0], ["Si", "1c", 0.5, 0.5, 0.5], ["Si", "1d", 0, 0, 0.5], ["Si", "2g", 0, 0.5, 0.8708]], "relaxed_in": "r²SCAN", "starting_structure": "a calculated one from the Alexandria database"}, "ground_state": {"method": "r²SCAN", "program": "dft", "energy_above_hull_meV_per_atom": 0, "magnetic_order": "none"}, "notes_on_the_results": {"notes": ["The values aren't for the structure given, but for the one to which it relaxes again in PBEsol without spin–orbit coupling, where its volume is 1.5% smaller.", "The anisotropic transition temperature is from equations that let the gap vary over the Fermi surface, and follow the density of states away from the Fermi level. At a quarter of that temperature, the middle 90% of the states at the Fermi level have gaps of 0.12 to 0.19 meV, a spread of 45% of their mean.", "With an eighth of the points on the mesh for the Fermi surface, λ comes out within 1%, and the transition within 0.1 K. The full mesh's density of states is within 3% of the converged one. The phonons' own mesh wasn't refined. At q = (0, 0, 0.5), q = (0.5, 0, 0.5) and q = (0.5, 0.5, 0.5) in the reciprocal axes of the cell that is given, where a distortion would double the primitive cell, the phonons are merely interpolated, so an instability there could be missed."]}, "run_times": {"this_property": ["PBEsol single point, 2 runs (10 atoms): 4 s (64 k-points) and 29 s (576 k-points) on 4 vCPUs (Intel Xeon).", "PBEsol relaxation (10 atoms, 256 k-points, 5 steps): 18 s on 4 vCPUs (Intel Xeon).", "PBEsol+SOC DFPT electron–phonon coupling with its ground state, Boltzmann resistivity and Eliashberg equations (10 atoms, 216 k-points, 8-point q-mesh, 4,096-point fine k- and q-mesh): 1.7 h on 60 vCPUs (Intel Xeon).", "Together these used 104 vCPU-hours."]}}